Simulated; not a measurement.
{"fragment": "SiH2I2", "formula": "SiH2I2", "face": "Mo₃Si(110)", "about": "Part of a network of reactions for the thermal atomic layer deposition of Mo3Si on itself. The slab was cut from the crystal at rev-vdW-DF2's lattice (a = 4.891 Å), and is 6.7 Å thick, with its lowest 44% of atoms held and Si outermost. In rev-vdW-DF2 it had the lowest surface energy of 15 endings of 5 low-index faces that aren't polar, each in its smallest cell, at chemical potentials midway between those of the film's equilibria with its two neighbouring solids. In rev-vdW-DF2's tests of this slab with Cl, CO and an adatom, a finer k-mesh than the energies' moved an energy of adsorption by up to 0.008 eV (0.5%), a wider cell (where the site was the same) by 0.005 eV (0.3%), and more held layers by 0.05 eV (3.1%), where the percentages are of those energies' mean size.", "method": "Plane-wave PAW DFT. rev-vdW-DF2 made the structures and vibrations, from starts that learned potentials proposed, and r²SCAN+rVV10, optB88-vdW and RPBE are single points on those structures. optB88-vdW is close kin to rev-vdW-DF2, so their agreement shows little, and RPBE has no dispersion, so it binds large fragments too weakly. A star marks what is adsorbed. Each fragment is alone in its cell on a clean face, where a film that grows is crowded and rough. Energies are electronic, with no zero-point energy unless they say so. The slab is Mo48Si24, with its lowest 32 atoms held, in a cell of 1.35 nm² by 22.5 Å, with a dipole correction. Its k-mesh is 2×2 shifted for structures and 3×3 shifted for energies, which are extrapolated from a Gaussian smearing of 0.2 eV. Each energy had a search for lower electronic states. rev-vdW-DF2's also tested for a magnet, and the other methods have spin only where it found one. Free molecules and solids were relaxed in rev-vdW-DF2 too, in cells and meshes of their own, and each method has one cutoff for them and the slab. Atoms count as bonded within 1.22 times the sum of their covalent radii plus 0.1 Å, and hollows of different stacking aren't told apart. Wavenumbers are with the slab held still, so by the reduced mass the stretch of a bond to one of its atoms is too low, by up to about half where that atom is much the lighter.", "search": "The learned potential PET-MAD relaxed 112 starts, which were made by bringing the free molecule down onto the face, and as that could put its centre on the slab, 48 more that were docked. It then tried 64 changes to the lowest. Another learned potential relaxed 144 more starts. DFT relaxed 5 of the proposed structures.", "known_errors": ["Against 9 binding energies of H, O and small molecules on Ru, Rh and Ir, derived from measurements, the mean absolute error was 0.33 eV (29% of the mean size) in rev-vdW-DF2, 0.49 (43%) in r²SCAN+rVV10, 0.33 (29%) in optB88-vdW and 0.29 (25%) in RPBE. In rev-vdW-DF2, all of them were too strong. RPBE's error is mostly that of NH₃ and two alkanes, which it binds too weakly or not at all. In rev-vdW-DF2, 7 differences between them of over 0.2 eV (0.61 on average) were 25% off, and 100% had the right sign. So rev-vdW-DF2 missed our pass mark (0.2 eV and 25%, with differences under 50% off and 85% right in sign). Trends between faces are barely tested. No measured case had a halogen, a precursor or a large ligand, or was on Mo or a compound.", "A random 75 early fragments were searched again, about three times as hard and from another seed. In rev-vdW-DF2 that found a state over 0.1 eV lower (3% of a mean formation energy) in 6 of them, by at most 0.8 eV. The larger ones among them had had about 50 to 65 starts on PET-MAD, where later ones have 112."], "first_starts_that_became_something_else_on_PET-MAD": {"SiHI2* + H*": 26, "SiH2I* + I*": 5, "SiHI* + H* + I*": 4, "SiH* + H* + 2 I*": 1}, "adsorption_energy_eV": {"reaction": "SiH2I2(g) → SiH2I2*", "rev-vdW-DF2": -1.87, "r²SCAN+rVV10": -1.96, "optB88-vdW": -1.75, "RPBE": -0.91, "range": "1.05 eV, 65% of their mean size (0.21 eV without RPBE)", "signs": "agree"}, "formation_energy_eV": {"reaction": "2 HI(g) + SiH4(g) → SiH2I2* + 2 H2(g)", "rev-vdW-DF2": -3.21, "r²SCAN+rVV10": -3.37, "optB88-vdW": -3.11, "RPBE": -2.13, "range": "1.24 eV, 42% of their mean size (0.26 eV without RPBE)", "signs": "agree"}, "desorption": {"about": "Whole, by detailed balance with an ideal gas, assuming that every collision sticks with no barrier, on 15 sites a nm². It may react sooner. The adsorbate's atoms vibrate harmonically on a rigid slab, with imaginary modes and those under 50 cm⁻¹ raised to that, which understates the entropy of what is loosely bound.", "°C": [200, 300, 400], "rev-vdW-DF2_zero_point_change_on_adsorbing_eV": -0.02, "free_energy_of_adsorption_at_10_Pa_eV": {"rev-vdW-DF2": [-0.54, -0.27, 0.0], "r²SCAN+rVV10": [-0.64, -0.36, -0.09], "optB88-vdW": [-0.42, -0.14, 0.13], "RPBE": [0.42, 0.7, 0.97]}, "log10_rate_constant_per_s": {"rev-vdW-DF2": [-2.1, 1.3, 3.6], "r²SCAN+rVV10": [-3.1, 0.4, 2.9], "optB88-vdW": [-0.8, 2.4, 4.5], "RPBE": [8.2, 9.8, 10.8], "range": [11.3, 9.4, 7.9], "range_without_RPBE": [2.3, 2.0, 1.6]}}, "in_rev-vdW-DF2": {"bonded": "Si to 2 Mo and 2 Si; H to 1 Mo (×2)", "bonds_to_the_slab_Å": {"Si2–Mo(s)": [2.57, 2.57], "Si2–Si(s)": [2.7, 2.7], "H3–Mo(s)": [1.83], "H4–Mo(s)": [1.83]}, "own_bonds_Å": {"I1–Si2": 2.54, "Si2–H3": 1.7, "Si2–H4": 1.7, "Si2–I5": 2.54}, "bader_charge_e": -0.47, "bader_charges_e": {"I1": -0.42, "Si2": 1.36, "H3": -0.49, "H4": -0.5, "I5": -0.42}, "work_function_eV": {"clean": 4.7, "with_it": 4.87}, "d_band_centre_of_the_bonded_atoms_when_clean_eV": -0.28, "largest_move_of_a_slab_atom_Å": 0.15, "wavenumbers_cm-1": "21 32 34 61 72 113 212 300 359 569 596 1063 1110 1473 1481", "poses_and_their_eV_above_it_on_the_structures_mesh": [["Si to 2 Mo and 2 Si; H to 1 Mo (×2)", 0.0], ["I to 1 Mo (×2); Si to 1 Si", 0.09]], "structure_Å": "I1 0.00 0.00 3.22; Si2 -1.88 -0.57 1.61; H3 -1.34 -2.16 1.38; H4 -2.42 1.03 1.38; I5 -3.76 -1.14 3.22; Mo(s) -1.47 -2.06 -0.45; Mo(s) -2.29 0.92 -0.44; Si(s) -3.91 -1.23 -0.04; Si(s) 0.14 0.10 -0.04"}, "doubts": ["Some of these results are doubtful; see the notes after them."], "notes_on_the_results": {"doubts": ["In DFT 2 of its 5 starts didn't stay whole, and the lowest of those became SiHI2* + H*, so this minimum may be a high and short-lived one, whose energy is no guide to how strongly the face binds it."]}, "run_times": ["a search for a fragment's poses with the learned potential PET-MAD (77 atoms): 943 s on 16 vCPUs (AMD EPYC).", "relaxations with a learned potential, and not DFT (77 atoms): 19 s on one shared H100.", "rev-vdW-DF2 relaxation of a slab, 6 runs (72 to 77 atoms): 31 to 206 s each on 16 vCPUs (AMD EPYC).", "rev-vdW-DF2 single point on a slab, with a search for lower electronic states, 4 runs (72 to 77 atoms): 19 to 403 s each on 16 vCPUs (AMD EPYC).", "r²SCAN+rVV10 single point on a slab, with a search for lower electronic states, 2 runs (72 to 77 atoms): 95 to 189 s each on 16 vCPUs (AMD EPYC).", "optB88-vdW single point on a slab, with a search for lower electronic states, 2 runs (72 to 77 atoms): 30 to 57 s each on 16 vCPUs (AMD EPYC).", "RPBE single point on a slab, with a search for lower electronic states, 2 runs (72 to 77 atoms): 39 to 54 s each on 16 vCPUs (AMD EPYC).", "rev-vdW-DF2 force constants of an adsorbate by finite differences in the DFT code (77 atoms): 533 s on 16 vCPUs (AMD EPYC)."]}